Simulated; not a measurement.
{"subject": "Diffusion of Ta along the coincidence interface of Rh(111) with Al-terminated α-Al2O3(0001)", "series": ["Solutes and the host's own atoms diffusing along the coincidence interface of Rh(111) with Al-terminated α-Al2O3(0001), in which the moving element changes", "Diffusion of Ta along interfaces of Rh (fcc), in which the liner or cap changes"], "method": "Plane-wave PAW r²SCAN, at a cutoff of 540 eV, with no spin–orbit coupling, zero-point energy, tunnelling or entropy. The periodic cell has 164 sites and one defect, 9.3 Å from its images. Its size is fixed, as are the atoms at its second interface, 15.2 Å away through the Rh and 9.7 Å on the other side. The perfect crystal's cell has 108 sites, and meshes that are about as dense. A learned potential proposed the defect's forms and the hops between them, some of several atoms at once, from 4.5 Å into the Rh, where heights are negative, to 1.0 Å beyond the interface. The guest wasn't tried on the sites of the Al2O3 or inside that, where it may lie lower. An optimiser of ours then relaxed on r²SCAN's forces the forms that might be lowest, and the forms and saddles of the lowest routes, aiming at 0.03 eV/Å, on 6 k-points and with a Gaussian smearing of 0.25 eV. Those runs had no spin. It passed by those of the host's hops that the potential, corrected by the case's DFT results, put about 0.3 eV or more under their route's top. Hops in which atoms pass from site to site in a ring round the cell were left out. Each relaxed hop was traced from end to end, in steps that move no atom by more than about 1 Å, so a short one may have no points but its ends and its top. No frequencies were calculated. Each energy is a single point on 33 k-points, with a search for lower electronic states, extrapolated from a smearing of 0.15 eV. There the program solves a few k-points and interpolates to the rest, and the search's trials take a coarser mesh. The other methods are such single points on r²SCAN's deciding structures, on 33 k-points, scaled to their own volume of Rh: PBEsol (510 eV, lengths × 0.9943) and RPBE (510 eV, lengths × 1.0142). Lengths, charges and moments are r²SCAN's. A route is a chain of hops that carries Ta on without end, at least partly along the named direction, and its migration barrier is its highest point over that defect's lowest form. A guest and its vacancy or extra atom travel together, within about half the cell's width, so routes on which they part are left out. Each activation energy counts from the lowest state in its own cell, so where the interface binds the mover it can have a higher one than the crystal and still carry more. An activation energy adds the cost of forming that defect from the lowest state of Ta in the same cell, with the host's atoms taken from or given to the perfect crystal.", "known_errors": "In random cases without a gap, a second search, twice as hard and on another potential, changed the easiest direction's value by 0.03 eV on average (2% of the mean value), and by over 0.1 eV in 4 of 32, and the other direction's by 0.02 eV on average (1% of the mean value), and by over 0.1 eV in 3 of 32. In tests, mostly of metals' grain boundaries, a new search in a cell of about twice the area changed the easiest direction's value by 0.15 eV on average (8% of the mean value), and by over 0.1 eV in 7 of 12, and the other direction's by 0.13 eV on average (6% of the mean value), and by over 0.1 eV in 3 of 11. One ordered boundary or interface at 0 K isn't a real one, which is more disordered and has many routes.", "lab_check": "This sort missed its lab check, of activation energies along wires' interfaces. Differences between liners or caps were off by 0.39 eV, or 128% of their measured size. Real liners and caps are often amorphous, and ours are crystals.", "clean_interface": {"method": "r²SCAN", "surface_cells_of_wire_and_partner": [3, 1], "angle_between_their_shortest_lattice_vectors_deg": 30.0, "wire_strain_percent": 0, "partner_principal_strains_percent": [-2.2, -2.2], "wire_thickness_A": 15.2, "partner_thickness_A": 9.7, "wire_atoms_in_a_full_layer": 12, "wire_atoms_added_at_the_interface": 0, "wires_outer_layers": [{"atoms": 12, "spacing_from_the_partners_first_layer_A": 1.94}], "pairs_across_the_interface": {"Rh-Al": {"shortest_A": 2.54, "within_3.16_A": {"pairs_per_nm2": 16.0, "mean_A": 2.54}}, "Rh-O": {"shortest_A": 2.33, "within_2.5_A": {"pairs_per_nm2": 16.0, "mean_A": 2.33}}}, "work_of_separation_J_m2": 1.43, "work_of_parting_one_layer_within_the_wire_J_m2": 4.7, "found_by": "learned potentials' searches over translations and the number of the wire's atoms, with the lowest forms relaxed in r²SCAN. The orientation and termination were chosen, and the interface was kept sharp.", "works_between_the_materials": "They're of this form in a slab with the oxide's far face bare, since a second interface raises them."}, "in_the_perfect_crystal": [{"defect": "Ta on a site", "searched": {"PET-MAD": {"starts": 5, "forms": 1}, "r²SCAN": {"forms": 1}}, "forms": [{"form": "A", "Ta": {"neighbours_A": {"Rh": [2.69, 2.69, 2.69, 2.69, 2.69, 2.69, 2.69, 2.69, 2.69, 2.69, 2.69, 2.69]}, "next_atom_beyond_those_A": 3.8, "Voronoi_volume_A3": 13.7, "from_the_nearest_Rh_site_A": 0.0, "Bader_charge_e": 1.63}, "over_the_lowest_form_eV": {"r²SCAN": 0.0}}], "lowest_form_over_the_lowest_state_of_Ta_here_eV": {"r²SCAN": 0.0, "PBEsol": 0.0, "RPBE": 0.0}}, {"defect": "Ta in place of Rh, with one Rh vacancy", "searched": {"PET-MAD": {"starts": 20, "forms": 7, "paths": 21}, "r²SCAN": {"forms": 5, "paths": 2, "further_tops_looked_at": 3}}, "forms": [{"form": "A", "Ta": {"neighbours_A": {"Rh": [2.67, 2.67, 2.67, 2.67, 2.69, 2.69, 2.7, 2.7, 2.7, 2.71, 2.71, 2.74]}, "next_atom_beyond_those_A": 3.77, "Voronoi_volume_A3": 13.8, "from_the_nearest_Rh_site_A": 0.05, "Bader_charge_e": 1.63}, "emptiest_Rh_site_before_it_was_emptied": {"neighbours_A": {"Rh": [2.69, 2.69, 2.69, 2.69, 2.69, 2.69, 2.69, 2.69, 2.69, 2.69, 2.69, 2.69]}, "next_atom_beyond_those_A": 3.8, "Voronoi_volume_A3": 13.7}, "nearest_atom_to_that_site_now_A": 2.63, "Ta_to_that_A": 5.33, "over_the_lowest_form_eV": {"r²SCAN": 0.0}}, {"form": "B", "Ta": {"neighbours_A": {"Rh": [2.69, 2.69, 2.69, 2.69, 2.69, 2.69, 2.69, 2.69, 2.69, 2.69, 2.69, 2.69]}, "next_atom_beyond_those_A": 3.8, "Voronoi_volume_A3": 13.8, "from_the_nearest_Rh_site_A": 0.0, "Bader_charge_e": 1.63}, "emptiest_Rh_site_before_it_was_emptied": {"neighbours_A": {"Rh": [2.69, 2.69, 2.69, 2.69, 2.69, 2.69, 2.69, 2.69, 2.69, 2.69, 2.69, 2.69]}, "next_atom_beyond_those_A": 3.8, "Voronoi_volume_A3": 13.7}, "nearest_atom_to_that_site_now_A": 2.62, "Ta_to_that_A": 7.11, "over_the_lowest_form_eV": {"r²SCAN": 0.07}}, {"form": "C", "Ta": {"neighbours_A": {"Rh": [2.63, 2.63, 2.63, 2.63, 2.69, 2.69, 2.72, 2.72, 2.72, 2.72, 2.74]}, "next_atom_beyond_those_A": 3.7, "Voronoi_volume_A3": 14.8, "from_the_nearest_Rh_site_A": 0.08, "Bader_charge_e": 1.62}, "emptiest_Rh_site_before_it_was_emptied": {"neighbours_A": {"Rh": [2.69, 2.69, 2.69, 2.69, 2.69, 2.69, 2.69, 2.69, 2.69, 2.69, 2.69, 2.69]}, "next_atom_beyond_those_A": 3.8, "Voronoi_volume_A3": 13.7}, "nearest_atom_to_that_site_now_A": 2.6, "Ta_to_that_A": 2.6, "over_the_lowest_form_eV": {"r²SCAN": 0.15}}, {"form": "D", "Ta": {"neighbours_A": {"Rh": [2.68, 2.68, 2.68, 2.68, 2.69, 2.69, 2.69, 2.69, 2.69, 2.69, 2.71, 2.71]}, "next_atom_beyond_those_A": 3.79, "Voronoi_volume_A3": 13.8, "from_the_nearest_Rh_site_A": 0.0, "Bader_charge_e": 1.62}, "emptiest_Rh_site_before_it_was_emptied": {"neighbours_A": {"Rh": [2.69, 2.69, 2.69, 2.69, 2.69, 2.69, 2.69, 2.69, 2.69, 2.69, 2.69, 2.69]}, "next_atom_beyond_those_A": 3.8, "Voronoi_volume_A3": 13.7}, "nearest_atom_to_that_site_now_A": 2.64, "Ta_to_that_A": 4.65, "over_the_lowest_form_eV": {"r²SCAN": 0.18}}], "lowest_form_over_the_lowest_state_of_Ta_here_eV": {"r²SCAN": 1.7, "PBEsol": 1.94, "RPBE": 1.6}, "main_hops": [{"hop": 1, "between_forms": ["C", "C"], "atoms_that_move_A": [["Ta", 2.52]], "Ta_at_the_top": {"neighbours_A": {"Rh": [2.45, 2.45, 2.45, 2.45, 2.92, 2.92, 2.92, 2.93]}, "next_atom_beyond_those_A": 3.53, "Voronoi_volume_A3": 17.2, "Bader_charge_e": 1.61}, "top_over_its_two_ends_eV": {"r²SCAN": [1.72, 1.72]}, "top_over_the_lowest_form_eV": {"r²SCAN": 1.88}}, {"hop": 2, "between_forms": ["C", "D"], "atoms_that_move_A": [["Rh", 2.62]], "Rh_at_the_top": {"neighbours_A": {"Rh": [2.46, 2.47, 2.47, 2.47, 2.88, 2.89, 2.9, 2.93]}, "next_atom_beyond_those_A": 3.48, "Voronoi_volume_A3": 17.2, "Bader_charge_e": 0.06}, "top_over_its_two_ends_eV": {"r²SCAN": [1.86, 1.83]}, "top_over_the_lowest_form_eV": {"r²SCAN": 2.01}}], "lowest_route_in_any_direction": {"hops_in_a_repeat": 7, "repeat_A": 2.69, "highest_hop": 2, "migration_barrier_eV": {"r²SCAN": 2.01, "PBEsol": 2.12, "RPBE": 1.86}}}, {"defect": "Ta as an interstitial, or on a site beside an interstitial Rh atom", "not_calculated": "The learned potential put this defect's forms, and any routes that it found, over 1 eV above another's."}], "at_the_interface": [{"defect": "Ta on a site", "searched": {"PET-MAD": {"starts": 20, "forms": 5}, "r²SCAN": {"forms": 2}}, "forms": [{"form": "A", "Ta": {"height_A": -0.83, "neighbours_A": {"O": [2.07]}, "next_atom_beyond_those_A": 2.63, "Voronoi_volume_A3": 13.5, "from_the_nearest_Rh_site_A": 0.15, "Bader_charge_e": 1.78, "moment_muB": -0.0}, "host_atoms_well_off_their_sites": 1, "over_the_lowest_form_eV": {"r²SCAN": 0.0}}]}, {"defect": "Ta in place of Rh, with one Rh vacancy", "searched": {"PET-MAD": {"starts": 82, "forms": 63, "paths": 125}, "r²SCAN": {"forms": 10, "paths": 10}}, "forms": [{"form": "A", "Ta": {"height_A": -0.86, "neighbours_A": {"O": [2.08]}, "next_atom_beyond_those_A": 2.61, "Voronoi_volume_A3": 13.5, "from_the_nearest_Rh_site_A": 0.14, "Bader_charge_e": 1.8, "moment_muB": -0.0}, "emptiest_Rh_site_before_it_was_emptied": {"height_A": -0.97, "neighbours_A": {"O": [2.33], "Al": [2.54], "Rh": [2.61, 2.61, 2.62, 2.62, 2.66, 2.67, 2.71, 2.84, 2.84]}, "next_atom_beyond_those_A": 3.47, "Voronoi_volume_A3": 13.5}, "nearest_atom_to_that_site_now_A": 2.32, "Ta_to_that_A": 5.25, "host_atoms_well_off_their_sites": 1, "over_the_lowest_form_eV": {"r²SCAN": 0.0}}, {"form": "B", "Ta": {"height_A": -0.83, "neighbours_A": {"O": [2.08]}, "next_atom_beyond_those_A": 2.58, "Voronoi_volume_A3": 14.4, "from_the_nearest_Rh_site_A": 0.18, "Bader_charge_e": 1.77, "moment_muB": -0.0}, "emptiest_Rh_site_before_it_was_emptied": {"height_A": -0.97, "neighbours_A": {"O": [2.33], "Al": [2.54], "Rh": [2.61, 2.61, 2.62, 2.62, 2.66, 2.67, 2.71, 2.84, 2.84]}, "next_atom_beyond_those_A": 3.47, "Voronoi_volume_A3": 13.5}, "nearest_atom_to_that_site_now_A": 2.31, "Ta_to_that_A": 2.53, "host_atoms_well_off_their_sites": 1, "over_the_lowest_form_eV": {"r²SCAN": 0.19}}, {"form": "C", "Ta": {"height_A": -0.86, "neighbours_A": {"O": [2.08]}, "next_atom_beyond_those_A": 2.6, "Voronoi_volume_A3": 14.4, "from_the_nearest_Rh_site_A": 0.12, "Bader_charge_e": 1.76, "moment_muB": -0.0}, "emptiest_Rh_site_before_it_was_emptied": {"height_A": -0.97, "neighbours_A": {"O": [2.33], "Al": [2.54], "Rh": [2.61, 2.61, 2.62, 2.62, 2.66, 2.67, 2.71, 2.84, 2.84]}, "next_atom_beyond_those_A": 3.47, "Voronoi_volume_A3": 13.5}, "nearest_atom_to_that_site_now_A": 2.33, "Ta_to_that_A": 2.66, "host_atoms_well_off_their_sites": 1, "over_the_lowest_form_eV": {"r²SCAN": 0.24}}, {"form": "D", "Ta": {"height_A": -0.98, "neighbours_A": {"O": [2.18], "Rh": [2.49, 2.56, 2.59, 2.62, 2.68, 2.75, 2.91, 2.97], "Al": [2.75]}, "next_atom_beyond_those_A": 3.36, "Voronoi_volume_A3": 14.7, "from_the_nearest_Rh_site_A": 0.21, "Bader_charge_e": 1.69, "moment_muB": -0.0}, "emptiest_Rh_site_before_it_was_emptied": {"height_A": -0.97, "neighbours_A": {"O": [2.33], "Al": [2.54], "Rh": [2.61, 2.61, 2.62, 2.62, 2.66, 2.67, 2.71, 2.84, 2.84]}, "next_atom_beyond_those_A": 3.47, "Voronoi_volume_A3": 13.5}, "nearest_atom_to_that_site_now_A": 2.36, "Ta_to_that_A": 2.42, "host_atoms_well_off_their_sites": 1, "over_the_lowest_form_eV": {"r²SCAN": 1.34}}], "main_hops": [{"hop": 1, "between_forms": ["D", "B"], "atoms_that_move_A": [["Ta", 2.33]], "Ta_at_the_top": {"height_A": -0.66, "neighbours_A": {"O": [2.1, 2.54], "Rh": [2.33, 2.53, 2.66]}, "next_atom_beyond_those_A": 2.9, "Voronoi_volume_A3": 15.4, "Bader_charge_e": 1.81, "moment_muB": -0.0}, "top_over_its_two_ends_eV": {"r²SCAN": [0.37, 1.52]}, "top_over_the_lowest_form_eV": {"r²SCAN": 1.71}}, {"hop": 2, "between_forms": ["A", "one that isn't listed"], "atoms_that_move_A": [["Rh", 2.5]], "Rh_at_the_top": {"height_A": -1.05, "neighbours_A": {"Rh": [2.42, 2.47, 2.47, 2.78, 2.86], "Al": [2.68], "O": [2.77, 2.85]}, "next_atom_beyond_those_A": 3.32, "Voronoi_volume_A3": 16.8, "Bader_charge_e": -0.01, "moment_muB": 0.23}, "top_over_the_lowest_form_eV": {"r²SCAN": 1.77}}, {"hop": 3, "between_forms": ["one that isn't listed", "one that isn't listed"], "atoms_that_move_A": [["Rh", 2.47]], "Rh_at_the_top": {"height_A": -0.98, "neighbours_A": {"Ta": [2.35], "Rh": [2.45, 2.53, 2.9, 2.99], "Al": [2.67], "O": [2.71, 2.72]}, "next_atom_beyond_those_A": 3.21, "Voronoi_volume_A3": 16.7, "Bader_charge_e": -0.2, "moment_muB": 0.02}, "top_over_the_lowest_form_eV": {"r²SCAN": 1.78}}, {"hop": 4, "between_forms": ["C", "B"], "atoms_that_move_A": [["Rh", 2.48]], "Rh_at_the_top": {"height_A": -0.99, "neighbours_A": {"Ta": [2.35], "Rh": [2.44, 2.53, 2.9], "Al": [2.69], "O": [2.76, 2.77]}, "next_atom_beyond_those_A": 3.0, "Voronoi_volume_A3": 16.7, "Bader_charge_e": -0.22, "moment_muB": 0.03}, "top_over_its_two_ends_eV": {"r²SCAN": [1.6, 1.66]}, "top_over_the_lowest_form_eV": {"r²SCAN": 1.84}}], "lowest_route_along_[-101]": {"hops_in_a_repeat": 15, "repeat_A": {"[-101]": 4.03, "[1-21]": 2.33}, "highest_hop": 4, "migration_barrier_eV": {"r²SCAN": 1.84, "PBEsol": 1.91, "RPBE": 1.71}}, "lowest_route_along_[1-21]": {"hops_in_a_repeat": 15, "repeat_A": {"[-101]": 4.03, "[1-21]": 2.33}, "highest_hop": 4, "migration_barrier_eV": {"r²SCAN": 1.84, "PBEsol": 1.91, "RPBE": 1.71}}}, {"defect": "Ta as an interstitial, or on a site beside an interstitial Rh atom", "not_calculated": "The learned potential put this defect's forms, and any routes that it found, over 1 eV above another's."}], "no_result": "These searches give no activation energy along the interface, since its energies there include the clean cell's own gain.", "run_times": ["search for forms and paths on the learned potential PET-MAD, 12 runs (107 to 164 atoms): 2 to 3,156 s each on 8 vCPUs (AMD EPYC, Intel Xeon).", "search for forms and paths on the learned potential PET-MAD, 2 runs (163 to 165 atoms): 982 to 2,392 s each on 16 vCPUs (Intel Xeon).", "force constants on the learned potential PET-MAD, from which DFT's optimiser starts, 8 runs (163 to 164 atoms): 62 to 226 s each on 8 vCPUs (AMD EPYC, Intel Xeon).", "r²SCAN relaxations of forms, paths and saddles in the DFT code, 9 runs (163 to 164 atoms): 18 to 83 s each on one H100.", "r²SCAN single point, with a search for lower electronic states, in the DFT code, 16 runs (107 to 164 atoms): 40 to 126 s each on one H100.", "PBEsol stresses of the perfect crystal, for its lattice, in the DFT code (1 atoms): 6 s on 16 vCPUs (AMD EPYC).", "PBEsol single point, with a search for lower electronic states, in the DFT code, 8 runs (107 to 164 atoms): 22 to 39 s each on one H100.", "RPBE stresses of the perfect crystal, for its lattice, in the DFT code (1 atoms): 5 s on 16 vCPUs (AMD EPYC).", "RPBE single point, with a search for lower electronic states, in the DFT code, 8 runs (107 to 164 atoms): 24 to 49 s each on one H100.", "r²SCAN single point, with a search for lower electronic states, in the DFT code, 2 runs (108 to 164 atoms): 37 to 96 s each on one H200.", "PBEsol single point, with a search for lower electronic states, in the DFT code (164 atoms): 34 s on one H200.", "RPBE single point, with a search for lower electronic states, in the DFT code (164 atoms): 40 s on one H200.", "r²SCAN relaxations of forms, paths and saddles in the DFT code, 8 runs (107 to 108 atoms): 399 to 1,127 s each on 8 vCPUs (AMD EPYC 9755, Intel Xeon 6975P-C)."]}